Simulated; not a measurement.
{"formula": "Li5TlO4", "space_group": "P4_2/nmc", "property": "point defect", "of": {"defect": "interstitial Li"}, "method": {"name": "DD-RSH-CAM supercell at one k-point, with the atoms held where r²SCAN left them after a search in PBEsol, and corrected for its size", "program": "VASP 6.6.1, with our DFT code for the band gap and the permittivities, and pydefect 0.10.1 for the correction"}, "notes": ["Charges from +1 to −1 were calculated, in a supercell of 160 atoms whose images lie 9.4 Å apart. There, at one mean-value k-point, away from Γ, VASP relaxed six defect structures with PBEsol, and then, with r²SCAN, the best at each charge that the defect held. A relaxation stops, often at its first step in the second functional, once it is predicted to gain under 4 meV more in the first or 8 meV in the second, and that gain is counted. One that runs out of steps may have up to 50 meV left. The size correction (after Kumagai and Oba) uses a static permittivity of 9.1 to 12.4 by axis.", "Only its likeliest places were calculated, so a lower one may have been missed. Only the nearest neighbours are listed, so longer bonds may be left out.", "In our tests on nine oxides of Zn, Cd or main-group metals, DD-RSH-CAM's gap was always wider than the measured one, by 0.7 eV on average. So this gap may be too wide, and levels may lie nearer one edge or both than is given.", "The remaining notes are on the crystal's structure and ground state.", "The gap in r²SCAN is typically 20 to 30% too narrow, by our tests."], "structure": {"origin_choice": 2, "cell": {"a": 13.197, "c": 4.707}, "sites": [["Li", "2a", 0.75, 0.25, 0.75], ["Li", "2b", 0.75, 0.25, 0.25], ["Li", "4d", 0.25, 0.25, 0.1543], ["Li", "8f", -0.0113, 0.0113, 0.25], ["Li", "8f", 0.1204, 0.8796, 0.25], ["Li", "16h", 0.11, 0.1413, 0.6849], ["Tl", "8g", 0.25, 0.5231, 0.7113], ["O", "8g", 0.25, 0.1338, 0.9117], ["O", "8g", 0.25, 0.6359, 0.0238], ["O", "16h", 0.0101, 0.1143, 0.9699]], "relaxed_in": "r²SCAN", "starting_structure": "a measured one from the Crystallography Open Database"}, "values": {"host_band_gap_eV": 4.88, "stable_charges": [1, 0], "further_charges_may_be_stable": true, "transition_levels": [{"charges": "+1/0", "above_valence_band_eV": 4.37, "below_conduction_band_eV": 0.51}]}, "ground_state": {"method": "r²SCAN", "program": "our DFT code", "energy_above_hull_meV_per_atom": 0, "magnetic_order": "none"}, "notes_on_the_results": {"notes": ["VASP then ran DD-RSH-CAM on two of the defect's structures and on the perfect cell, with the atoms held. Those are the states that were stable in r²SCAN or might become so, and the hybrid hasn't tested any other charge. The valence-band top is the perfect cell's highest level, moved by r²SCAN's step from its k-point to the true top, and the gap of 4.9 eV is DD-RSH-CAM's by our DFT code. These values leave out spin–orbit coupling, which hardly changes the ground state's gap. DD-RSH-CAM's share of exact exchange falls from 100% at short range to 27% at long range, which is the inverse of the crystal's electronic permittivity, and is half way between at 0.4 Å.", "As the Fermi level rises through the gap, the defect's charge goes from +1 to 0. (+1/0) lies 4.37 eV above the valence-band top and 0.51 eV below the conduction-band bottom. No negative state was found to be stable in the gap (but no starting structure put a second electron into the first one's distortion).", "Counting from the valence-band top, the study from r²SCAN's energies, in HSE06's gap of 3.3 eV, has (+1/0) at 2.71 eV. That puts (+1/0) 0.59 eV below HSE06's conduction-band bottom. That study's energy at a charge of 0 isn't plain r²SCAN's, whose self-interaction tends to spread a carrier. The trapped electron's energy is taken from its orbital, as calculated in the same structure without that carrier. Not all of that study's levels are settled.", "At a charge of +1, it has 4 O at 1.90 to 2.06 Å and 2 Li at 2.25 Å. At a charge of 0, with one unpaired electron and 85% of the atoms' spin on one Tl and three O, it has 4 O at 1.87 to 2.07 Å and 2 Li at 2.25 Å.", "With self-interaction taken out, the study in r²SCAN traps an electron 0.59 eV from the conduction-band bottom, at a charge of 0. Methods can differ by half an eV or more on such a carrier, even on one structure."], "on_the_method": {"known_error": "This sort of defect wasn't checked systematically, but donors' levels deeper than 0.1 eV were 0.4 eV from measured ones on average, and anion vacancies' 0.2 eV."}}, "run_times": {"this_property": ["Our DFT code, r²SCAN DFPT permittivity and Born charges with their ground state (80 atoms, 16 k-points, further k-points of its own for the field's response): 77 s on 16 vCPUs (Intel Xeon).", "Our DFT code, RPA@r²SCAN dielectric matrix at one q-point with its ground state (80 atoms, 2 k-points, 3,420 empty bands, 100 eV screening cutoff): 8.5 min on 16 vCPUs (Intel Xeon).", "Our DFT code, DD-RSH-CAM single point (80 atoms, 12 k-points): 3.8 min on 32 vCPUs (Intel Xeon).", "Our DFT code, DD-RSH-CAM's screened stand-in single point with band energies (80 atoms, 12 k-points, bands at 2 k-points): 6.3 min on 32 vCPUs (Intel Xeon).", "Our DFT code, HSE06 single point with band energies (80 atoms, 12 k-points, bands at 2 k-points): 6.7 min on 32 vCPUs (Intel Xeon).", "Our DFT code, r²SCAN single point with band energies (80 atoms, 32 k-points, bands at 4 k-points): 31 s on 16 vCPUs (Intel Xeon).", "Our DFT code, r²SCAN DFPT Γ-point phonons, permittivity and Born charges with their ground state (80 atoms, 16 k-points, further k-points of its own for the field's response): 6.9 min on 16 vCPUs (Intel Xeon).", "pydefect, finite-size charge corrections, 14 runs: 2 to 18 s each on 4 vCPUs, summing to 96 s.", "Its runs, timed or not, include those on the perfect crystal, and the semilocal search for the defect's structures."]}}